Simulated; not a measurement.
{"formula": "Hf2V3Fe", "space_group": "P6_3/mmc", "property": "Bader charges", "method": {"name": "r²SCAN, with Bader's analysis of the density", "program": "our DFT code", "known_error": "In our tests on over 100 crystals, our DFT code's and VASP's mean charges of an element differed by 0.01 e in the median, and by about 0.3 e at most, in perchlorates, where our DFT code's match a calculation with all the electrons."}, "notes": ["A Bader charge is not an oxidation state: in a salt it's usually smaller, and in an alloy it also counts how the atoms share the space.", "Our own script averages the atoms' charges, and gives any maximum of the density on a bond between two like atoms of a non-metal or metalloid to those atoms.", "Electrons between the atoms, as in an electride, count as an atom's unless the density has a maximum there.", "The values leave out spin–orbit coupling.", "The remaining notes are on the crystal's structure and ground state.", "r²SCAN puts the magnetic metals Cr, Fe and Co too low in energy beside many of their compounds, so one that has been made can seem unstable, most of all where that element is among its competing phases.", "r²SCAN can give a metal moments that are too large, or that the real one lacks, and can choose the wrong order."], "caution": "The crystal's structure or ground state is in some doubt; see the notes after the results.", "values": {"mean_charges_e": {"Hf": 1.04, "V": -0.17, "Fe": -1.58}, "mean_basin_volumes_Å3": {"Hf": 15.8, "V": 14.8, "Fe": 18.5}}, "structure": {"cell": {"a": 5.209, "c": 8.038}, "sites": [["Hf", "4f", "1/3", "2/3", 0.0594], ["V", "6h", 0.8322, 0.6644, 0.25], ["Fe", "2a", 0, 0, 0]], "relaxed_in": "r²SCAN", "starting_structure": "a guess, made by putting other elements into another crystal's structure, and relaxing or resizing it with learned potentials"}, "ground_state": {"method": "r²SCAN", "program": "our DFT code", "energy_above_hull_meV_per_atom": 7, "magnetic_order": "antiferromagnetic", "kind_of_order_is_decided_in_this_method": false}, "notes_on_the_results": {"notes": ["The remaining notes are on the crystal's structure and ground state.", "The crystal lies 7 meV per atom above another structure of this formula, one built by analogy with a form of Zr₂V₃Fe, in space group R-3m.", "The magnetic order is undecided, since the lowest states are too close to rank with confidence.", "In its magnetic order, a distortion strains the crystal by up to 0.3%, which is averaged out in the structure that is given."]}, "run_times": {"this_property": ["Our DFT code, r²SCAN single point with Bader charges (24 atoms, 300 k-points, spin-polarised): 2.3 min on 16 vCPUs (AMD EPYC)."]}}